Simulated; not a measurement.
{"formula": "CuZn2AlTe4", "space_group": "I-42m", "property": "point defect", "of": {"defect": "In on Zn's site"}, "method": {"name": "HSE06 supercell at one k-point, with the atoms held where r²SCAN+rVV10 left them after a search in PBEsol, and corrected for its size", "program": "VASP 6.6.1, with our DFT code for the band gap and the permittivities, and pydefect 0.10.1 for the correction", "known_error": "Twenty donors' levels were 0.13 eV from measured ones on average, but the eight deeper than 0.1 eV were 0.3 off and the worst 1.2."}, "notes": ["Charges from +1 to −1 were calculated, in a supercell of 48 atoms whose images lie 11.3 Å apart. There, at one mean-value k-point, away from Γ, VASP relaxed nine defect structures with PBEsol, and then, with r²SCAN+rVV10, the best at each charge that the defect held. A relaxation stops, often at its first step in the second functional, once it is predicted to gain under 4 meV more in the first or 8 meV in the second, and that gain is counted. One that runs out of steps may have up to 50 meV left. The size correction (after Kumagai and Oba) uses a static permittivity of 10.2 to 10.3 by axis.", "Only the nearest neighbours are listed, so longer bonds may be left out.", "The remaining notes are on the crystal's structure and ground state.", "r²SCAN+rVV10 puts Cu's and Ag's filled d levels too high, so such a compound's gap is typically 0.6 to 1.1 eV too narrow, and can close.", "With spin–orbit coupling a gap in r²SCAN+rVV10 is usually too narrow, so it needn't be nearer the real one than the gap without."], "caution": "Some of these results are doubtful; see the notes after them.", "values": {"host_band_gap_eV": 2.26, "stable_charges": [1, -1], "transition_levels": [{"charges": "+1/-1", "above_valence_band_eV": 1.7, "below_conduction_band_eV": 0.56}]}, "structure": {"cell": {"a": 6.049, "c": 12.053}, "sites": [["Cu", "2a", 0, 0, 0], ["Zn", "4d", 0, 0.5, 0.25], ["Al", "2b", 0, 0, 0.5], ["Te", "8i", 0.2457, 0.2457, 0.1226]], "relaxed_in": "r²SCAN+rVV10", "starting_structure": "a calculated one from the Alexandria database"}, "ground_state": {"method": "r²SCAN+rVV10", "program": "our DFT code", "energy_above_hull_meV_per_atom": 0, "magnetic_order": "none"}, "notes_on_the_results": {"notes": ["VASP then ran HSE06 on four of the defect's structures and on the perfect cell, with the atoms held. Those are the states that were stable in r²SCAN or might become so, and the hybrid hasn't tested any other charge. The valence-band top is the perfect cell's highest level, moved by r²SCAN's step from its k-point to the true top, and the gap of 2.3 eV is HSE06's by our DFT code. These values leave out spin–orbit coupling, which narrows the ground state's gap by 0.18 eV.", "As the Fermi level rises through the gap, the defect's charge goes from +1 to −1. (+1/−1) lies 1.70 eV above the valence-band top and 0.56 eV below the conduction-band bottom. It takes more than one electron at once (negative U), and there the charge 0 lies 0.12 eV higher.", "Counting from the valence-band top, the study from r²SCAN+rVV10's energies, in the same gap, has (+1/0) at 1.62 eV; (0/−1) unsettled at 1.66 eV. That study's energy at a charge of 0 isn't plain r²SCAN's, whose self-interaction tends to spread a carrier. The trapped electron's energy is taken from its orbital, as calculated in the same structure without that carrier. Not all of that study's levels are settled.", "At a charge of +1, it has 4 Te at 2.77 Å, where Zn had 4 Te at 2.63 Å. At a charge of −1, it has 4 Te at 2.88 to 3.49 Å, 1 Cu at 2.94 Å, 1 Al at 3.02 Å and 1 Zn at 3.03 Å, where Zn had 4 Te at 2.63 Å, and lies 1.8 Å off the site.", "With self-interaction taken out, the study in r²SCAN traps an electron 0.63 eV from the conduction-band bottom, at a charge of 0. Methods can differ by half an eV or more on such a carrier, even on one structure."]}, "run_times": {"this_property": ["Our DFT code, r²SCAN single point, 2 runs (8 atoms): 7 s (75 k-points) and 10 s (200 k-points) on 4 vCPUs (AMD EPYC).", "Our DFT code, r²SCAN single point with band energies, 3 runs (8 atoms, 75 k-points): from 7 s (bands at 13 k-points) to 11 s (bands at 49 k-points) on 4 vCPUs (AMD EPYC), summing to 27 s.", "Our DFT code, HSE06 single point with band energies (8 atoms, 75 k-points, bands at 4 k-points): 73 s on 16 vCPUs (AMD EPYC).", "Our DFT code, r²SCAN DFPT Γ-point phonons, permittivity and Born charges with their ground state (8 atoms, 75 k-points, 7×7×7 k-mesh for the density and further k-points of its own for the field's response): 34 s on 16 vCPUs (AMD EPYC).", "pydefect, finite-size charge corrections, 15 runs: 2 to 3 s each on 4 vCPUs (AMD EPYC), summing to 42 s.", "Its runs, timed or not, include those on the perfect crystal, and the semilocal search for the defect's structures."]}}